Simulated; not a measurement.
{"formula": "GaS", "space_group": "P6_3/mmc", "property": "point defect", "of": {"defect": "N on S's site"}, "method": {"name": "r²SCAN+rVV10 supercell at one k-point, searched from several starting structures in PBEsol, corrected for its size, and set against HSE06's band edges", "program": "VASP 6.6.1, with our DFT code for the band edges and the permittivity, and pydefect 0.10.1 for the correction", "known_error": "Twenty-four acceptors' levels were 0.26 eV from measured ones on average, and mostly too deep; formation energies were 0.5 eV off for Schottky and Frenkel pairs, nearly all in halides, and a like calculation of neutral oxygen vacancies was 0.8 eV off."}, "notes": ["Charges from +1 to −1 were calculated, in a supercell of 56 atoms whose images lie 9.5 Å apart. There, at one mean-value k-point, away from Γ, VASP relaxed six defect structures with PBEsol, and then, with r²SCAN+rVV10, the best at each charge that the defect held. A relaxation stops, often at its first step in the second functional, once it is predicted to gain under 4 meV more in the first or 8 meV in the second, and that gain is counted. One that runs out of steps may have up to 50 meV left. The size correction (after Kumagai and Oba) uses a static permittivity of 5.4 to 9.5 by axis.", "N₂ is taken as no richer than at 1000 K and 1 bar, and all else is at 0 K.", "Only the nearest neighbours are listed, so longer bonds may be left out.", "The remaining notes are on the crystal's structure and ground state.", "The gap in r²SCAN+rVV10 is typically 20 to 30% too narrow, by our tests."], "caution": "Some of these results are doubtful; see the notes after them.", "values": {"host_band_gap_eV": 2.4, "stable_charges": [0, -1], "transition_levels": [{"charges": "0/-1", "above_valence_band_eV": 0.58, "below_conduction_band_eV": 1.82}], "formation_energy_with_fermi_level_at_valence_band_top_eV": {"0": 2.09, "-1": 2.67}, "formation_energy_with_fermi_level_in_mid_gap_eV": 1.47, "growth_for_these_energies": {"favours_the_defect": "most", "chemical_potentials_from_elements_at_0_K_eV": {"N": -1.43, "S": -1.55}, "in_equilibrium_with": ["solid GaN from the Materials Project"]}, "unpaired_electrons": {"0": 1, "-1": 0}, "capture_of_a_carrier": {"charge_before": 0, "captures": "electron", "zero_phonon_line_eV": 1.82, "relaxation_energy_eV": 0.24, "mean_phonon_energy_meV": 33, "huang_rhys_factor": 7.2, "classical_barrier_to_nonradiative_capture_eV": 2.66, "emission_peak_if_radiative_eV": 1.59, "emission_width_at_300_K_eV": 0.28}}, "structure": {"cell": {"a": 3.581, "c": 15.507}, "sites": [["Ga", "4e", 0, 0, 0.1714], ["S", "4f", "1/3", "2/3", 0.1024]], "relaxed_in": "r²SCAN+rVV10", "starting_structure": "a calculated one from the Materials Project"}, "ground_state": {"method": "r²SCAN+rVV10", "program": "our DFT code", "energy_above_hull_meV_per_atom": 0, "magnetic_order": "none"}, "notes_on_the_results": {"notes": ["Aligned by the mean electrostatic potential, HSE06's valence-band top lies 0.28 eV below r²SCAN+rVV10's, and its conduction-band bottom 0.21 eV above r²SCAN+rVV10's, whose gap is 1.91 eV with the supercell's settings. Unless it is said below, a deep level stays put while those edges move, so its depth changes by that edge's shift.", "At a charge of −1, it has 3 Ga at 1.92 Å, where S had 3 Ga at 2.33 Å, and lies 0.4 Å off the site. At a charge of 0, with one unpaired electron and 52% of the atoms' spin on one N, it has 3 Ga at 1.93 Å, where S had 3 Ga at 2.33 Å, and lies 0.5 Å off the site.", "At a charge of 0 the defect can capture an electron from the conduction-band bottom, which frees 1.82 eV. The atoms then move, by 1.4 amu^½ Å in mass-weighted distance, and give 0.24 eV to phonons, so the emission peaks at 1.59 eV. Of that relaxation, 0.09 eV is the correction for the cell's size, mostly for the ions' polarisation beyond it. The motion and its forces are only those within the cell. By the forces that set off that motion, the phonons' mean energy is 33 meV, and so the Huang–Rhys factor is 7.2. That makes the band 0.21 eV wide at half its height in the cold, and 0.28 eV at 300 K. The two states' parabolas cross 2.7 eV up, which is the classical barrier to capture without light. Any error in HSE06's gap passes into these energies. Stiff modes rule the phonons' mean energy, so the Huang–Rhys factor is a lower bound. In our tests in GaN, this method's emission peaks were 0.15 to 0.9 eV too low.", "These numbers aren't settled, and are only for information. With the Fermi level at the valence-band top, the formation energy came out at 2.93 eV at a charge of +1."]}, "run_times": {"this_property": ["Our DFT code, r²SCAN single point, 2 runs (8 atoms): 4 s (98 k-points) and 6 s (363 k-points) on 4 vCPUs (Intel Xeon 6975P-C).", "Our DFT code, r²SCAN single point with band energies, 5 runs (8 atoms): from 4 s (98 k-points, bands at 17 k-points) to 8 s (98 k-points, bands at 15 k-points) on 4 vCPUs, summing to 27 s.", "Our DFT code, HSE06 single point with band energies, 2 runs (8 atoms, 98 k-points): 15 s (bands at 1 k-point) and 34 s (bands at 2 k-points) on 16 vCPUs.", "Our DFT code, r²SCAN DFPT Γ-point phonons, permittivity and Born charges with their ground state (8 atoms, 128 k-points, 128-point k-mesh for the density and further k-points of its own for the field's response): 15 s on 16 vCPUs (AMD EPYC).", "pydefect, finite-size charge corrections, 8 runs: 2 s each on 4 vCPUs, summing to 16 s.", "Its runs, timed or not, include those on the perfect crystal, and any on an element, but not those behind its hull of competing phases."]}}